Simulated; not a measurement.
{"formula": "K2PdBr4Cl2", "space_group": "C2/m", "property": "orbital make-up of the electronic states", "method": {"name": "r²SCAN+rVV10, with Löwdin's projections of the states", "program": "our DFT code", "known_error": "In our tests on 61 crystals, our DFT code and VASP agreed within 0.05 eV on a centre and 1 point on a share nine times in ten, but another choice of orbitals often changes a share by 10 to 60% of itself, and typically moves a centre by 0.1 eV, or by 0.3 for an early metal's d and 0.7 for a metal's p."}, "notes": ["Our DFT code projects the states on free atoms' orbitals, made orthogonal by Löwdin's method, and our own script averages over energy, so counts and shares are approximate.", "A shell's centre is the mean energy of the middle 80% of its filled states, over all its element's atoms, and its marks are the means around their 10% and 90% points. Its count includes its share of the bonds, so a formally empty shell has one too.", "Energies are from the valence-band top, and states are counted down to −12 eV, or −17 for K 3p, Br 4p and Cl 3p. A shell may have gaps between its marks, so its centre is a mean and needn't be a level. Weight in a distant band can pull a mark far out, and the centre too.", "The shares of the highest filled and the lowest empty state are means over any states that are degenerate with them. Those within 0.3 eV can differ, since a flatter band nearby can outweigh that state.", "The rest of the states lies in shells that aren't named, such as most elements' outer s, or in no orbital, as between the atoms. Most metals' empty p shells aren't projected on, so their neighbours' counts and shares take in part of that weight.", "These states are calculated without spin–orbit coupling, which would split Br 4p."], "caution": "The crystal's structure or ground state is in some doubt; see the notes after the results.", "values": {"filled_shells": {"K 3p": {"electrons_per_atom": 6.0, "centre_eV": -12.05, "lower_mark_eV": -12.1, "upper_mark_eV": -12.0}, "Pd 4d": {"electrons_per_atom": 8.4, "centre_eV": -3.65, "lower_mark_eV": -4.7, "upper_mark_eV": -1.1}, "Br 4p": {"electrons_per_atom": 5.4, "centre_eV": -1.59, "lower_mark_eV": -4.0, "upper_mark_eV": -0.5}, "Cl 3p": {"electrons_per_atom": 5.5, "centre_eV": -2.03, "lower_mark_eV": -4.4, "upper_mark_eV": -0.6}}, "shares_within_0.3_eV_of_the_valence_band_top_percent": {"Br 4p": 97, "Cl 3p": 2}, "shares_within_0.3_eV_of_the_conduction_band_bottom_percent": {"Br 4p": 48, "Pd 4d": 34, "Cl 3p": 14, "the rest": 5}, "shares_of_the_highest_filled_state_percent": {"Br 4p": 99}, "shares_of_the_lowest_empty_state_percent": {"Br 4p": 52, "Pd 4d": 35, "Cl 3p": 7, "the rest": 6}}, "structure": {"cell": {"a": 12.129, "b": 7.106, "c": 7.294, "beta": 127.44}, "sites": [["K", "4i", 0.2482, 0, 0.7703], ["Pd", "2a", 0, 0, 0], ["Br", "8j", 0.0253, 0.2451, 0.2654], ["Cl", "4i", 0.2395, 0, 0.1966]], "relaxed_in": "r²SCAN+rVV10", "starting_structure": "a calculated one, made by putting other elements into a structure from the Materials Project or the Crystallography Open Database and relaxing it with the learned potential PET-OMat"}, "ground_state": {"method": "r²SCAN+rVV10", "program": "our DFT code", "energy_above_hull_meV_per_atom": 3, "magnetic_order": "none"}, "notes_on_the_results": {"notes": ["The highest energy at which K 3p holds most of the states is −11.96 eV, and the next band begins 6.90 eV above that.", "The remaining notes are on the crystal's structure and ground state.", "In our tests on compounds of Rh, Ir, Pd, Pt or Au with oxygen or a halogen, so narrow a gap in r²SCAN+rVV10 was typically 45 to 65% narrower than HSE06's, which may itself be too wide."]}, "run_times": {"this_property": ["Our DFT code, r²SCAN+rVV10 single point with density of states (9 atoms, 6×6×6 k-mesh, 11×11×11 k-mesh for the density of states): 21 s on 16 vCPUs (AMD EPYC)."]}}